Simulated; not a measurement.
{"reaction": "AlEt → Al + Et", "what": "Loss of Et from ethylaluminium as a radical, in the gas", "ligands": {"Et": "ethyl"}, "about": "Each species is calculated as one uncharged molecule in vacuum, in its lowest form found, whatever its form in a real solid, liquid or vapour. Molecules are chosen to fill series, and some have never been made.", "series": ["Loss of Et from MEt as a radical, in the gas", "Loss of X from AlX as a radical, in the gas", "Loss of Et from AlEtₙ as a radical, in the gas"], "method": {"program": "The DFT code, in Gaussian basis sets, with all electrons and scalar relativity (X2C).", "structures": "Shapes, conformers and spins were searched with the learned potential OrbMol-v2. The lowest few of each spin were then relaxed in PBE0-D3(BJ), which also gave the harmonic vibrations. That used x2c-TZVPPall on C and H, and the energies' basis on other atoms.", "energies": "Single points on those structures, each with a search for lower electronic states, in x2c-TZVPPall (quadruple zeta from K on) with added diffuse functions, and with no counterpoise correction. Open shells are unrestricted, and so is a singlet where that lowers it. Each species has the spin that is lowest in ωB97M-V, which is the main method. ωB97M(2) is a double hybrid.", "CCSD(T)": "On restricted Hartree–Fock orbitals, in x2c-TZVPPall, plus MP2's change on going to x2c-QZVPPall with added diffuse functions. Hf to Hg instead have cc-pwCVTZ-PP and cc-pwCVQZ-PP, with core potentials. The valence is correlated, with any shells just under it, and the rest is frozen. It isn't extrapolated to a complete basis.", "thermal_terms": "An ideal gas at 1 bar, of rigid rotors with PBE0-D3(BJ)'s unscaled harmonic vibrations. The entropy of modes under about 100 cm⁻¹ is damped by Grimme's formula. Only one conformer counts, so entropies and free energies of floppy molecules are rough. All the methods share these terms, and the spin–orbit shift.", "charges_and_bond_orders": "Intrinsic charges and spin populations come from the DFT code's own form of intrinsic atomic orbitals, and bond orders are Wiberg–Mayer indices in similar orbitals.", "spin_orbit_coupling": "Only degenerate radicals' first-order lowering is counted, from their PBE0 orbitals, or for a free atom from the DFT code's built-in PBE atom."}, "check_against_measurements": "This reaction counts as unchecked, as the check had too few cases like it. On 36 measured main-group bond enthalpies (nearly all to H, halogens or alkyls, and none of them to Ga or In), ωB97M-V is off by a mean of 10 kJ/mol (3.1%), and passes the marks that were set beforehand.", "check_of_the_search": "Of 139 random reactions that were searched again, with 2.5 times the effort and other random starts, 0 of 263 species and 2 of 32 saddles came out over 4 kJ/mol lower. The largest fall in a barrier was 41 kJ/mol (13%). The reaction enthalpies moved by a mean of 0.1 kJ/mol (0.04%). That leaves out 1 whose repeat hadn't ended.", "products_less_reactants": {"enthalpy_at_298_K_kJ_per_mol": {"ωB97M-V": 278.2, "PBE0-D3(BJ)": 260.4, "r²SCAN-D4": 246.3, "ωB97M(2)": 276.8, "CCSD(T)": 269.1}, "agreement": "The 5 values agree on its sign. They span 32 kJ/mol, or 11% of ωB97M-V's.", "its_parts_kJ_per_mol": {"ωB97M-V electronic energy": 283.4, "spin–orbit shift": -0.9, "PBE0-D3(BJ) zero-point energy": -9.0, "heating to 298 K": 4.7}, "PBE0-D3(BJ)_entropy_at_298_K_J_per_mol_K": 131, "ωB97M-V_Gibbs_energy_at_1_bar_kJ_per_mol": {"298 K": 239, "500 K": 212, "700 K": 185}, "D3(BJ)_dispersion's_part_of_PBE0's_value_kJ_per_mol": 7.0}, "the_broken_bond_in_PBE0-D3(BJ)": {"ligand": "Et", "distances_Å": {"Al–C": 1.998}, "bond_order": 0.84, "relaxed_force_constant_N_per_m": 182, "ligand's_intrinsic_charge_e": -0.42, "ligand's_Bader_charge_e": -0.79, "electronic_energy_to_part_the_unrelaxed_fragments_kJ_per_mol": 303, "their_relaxation_afterwards_kJ_per_mol": {"the rest": 0, "the ligand": -39}}, "ceilings_on_the_rate": {"method": "A rough ceiling, as no path was searched: the equilibrium constant, times the rate at which the two products would rejoin if every collision of hard spheres 5 Å across did so, and at most kT/h. A barrier to rejoining, a change of spin or the need to line up makes the real rate lower, perhaps by powers of ten. It's the forward rate alone, in the high-pressure limit, so a small molecule at a reactor's pressure can be far slower, and a surface far faster. The rates aren't checked against measurements, and an error of 10 kJ/mol changes one 8-fold at 300 °C. The methods share their entropies, whose error can be tenfold too, and isn't in the spread.", "200 °C": {"log10_of_the_rate_per_s": {"ωB97M-V": -13.8, "PBE0-D3(BJ)": -11.9, "r²SCAN-D4": -10.3, "ωB97M(2)": -13.7, "CCSD(T)": -12.8}, "spread_across_methods_in_powers_of_ten": 3.5, "in_ωB97M-V": {"set_by": "the products' parting", "ΔH_kJ_per_mol": 279, "log10_of_the_prefactor_of_exp(−ΔH/RT)_per_s": 17.0}}, "300 °C": {"log10_of_the_rate_per_s": {"ωB97M-V": -8.5, "PBE0-D3(BJ)": -6.9, "r²SCAN-D4": -5.6, "ωB97M(2)": -8.3, "CCSD(T)": -7.6}, "spread_across_methods_in_powers_of_ten": 2.9, "in_ωB97M-V": {"set_by": "the products' parting", "ΔH_kJ_per_mol": 279, "log10_of_the_prefactor_of_exp(−ΔH/RT)_per_s": 17.0}}, "400 °C": {"log10_of_the_rate_per_s": {"ωB97M-V": -4.7, "PBE0-D3(BJ)": -3.3, "r²SCAN-D4": -2.3, "ωB97M(2)": -4.6, "CCSD(T)": -4.0}, "spread_across_methods_in_powers_of_ten": 2.5, "in_ωB97M-V": {"set_by": "the products' parting", "ΔH_kJ_per_mol": 279, "log10_of_the_prefactor_of_exp(−ΔH/RT)_per_s": 16.9}}}, "species": [{"species": "AlEt", "name": "ethylaluminium", "formula": "C2H5Al", "spin": "singlet", "spins_tried": ["singlet", "triplet"], "starts_relaxed": {"by the learned potential": 22, "by DFT, until clearly higher": 6}, "in_PBE0-D3(BJ)": {"bonds_to_the_centre": [{"ligand": "Et", "count": 1, "distances_Å": {"Al–C": 1.998}, "bond_order": 0.84, "relaxed_force_constant_N_per_m": 182, "ligand's_intrinsic_charge_e": -0.42}], "centre's_charge_e": {"intrinsic": 0.43, "Bader": 0.8}, "dipole_moment_D": 0.82, "highest_filled_level_eV": -5.45, "orbital_gap_eV": 3.98, "zero_point_energy_kJ_per_mol": 164.8, "entropy_at_298_K_J_per_mol_K": 289, "strongest_harmonic_infrared_bands_[cm⁻¹,km/mol]": [[539, 63], [915, 28], [2989, 33], [3025, 62], [3087, 68]], "atoms_Å": "Al 0.000 0.000 0.000; C -1.887 2.283 -0.106; C -0.503 1.887 0.420; H -1.953 2.181 -1.193; H -2.676 1.655 0.317; H -2.148 3.318 0.130; H -0.455 2.032 1.509; H 0.265 2.557 0.006"}}, {"species": "Al", "name": "aluminium atom", "formula": "Al", "spin": "doublet", "⟨S²⟩_in_ωB97M-V": 0.751, "spins_tried": ["doublet", "quartet"], "in_PBE0-D3(BJ)": {"centre's_intrinsic_spin_population": 1.0, "dipole_moment_D": 0.0, "highest_filled_level_eV": -3.89, "orbital_gap_eV": 1.89, "zero_point_energy_kJ_per_mol": 0.0, "entropy_at_298_K_J_per_mol_K": 165, "atoms_Å": "Al 0.000 0.000 0.000"}}, {"species": "Et", "name": "ethyl radical", "formula": "C2H5", "smiles": "[CH2]C", "spin": "doublet", "⟨S²⟩_in_ωB97M-V": 0.753}], "run_times": ["search over shapes, conformers and spins, with the learned potential OrbMol-v2, 2 runs (7 to 8 atoms): 14 to 22 s each on 4 vCPUs (AMD EPYC, Intel Xeon).", "PBE0-D3(BJ) relaxations and vibrations, in the DFT code, 3 runs (1 to 8 atoms): 5 to 133 s each on 4 vCPUs (AMD EPYC).", "single points in four functionals, with PBE0's charges and bond orders, in the DFT code, 3 runs (1 to 8 atoms): 9 to 51 s each on 4 vCPUs (AMD EPYC).", "CCSD(T) in a triple-zeta basis, and MP2 in a quadruple-zeta one, in the DFT code (8 atoms): 14 s on 8 vCPUs (Intel Xeon).", "CCSD(T) in a triple-zeta basis, and MP2 in a quadruple-zeta one, in the DFT code, 2 runs (1 to 7 atoms): 4 to 9 s each on 4 vCPUs (AMD EPYC).", "PBE0-D3(BJ) single points of the two unrelaxed fragments, in the DFT code (1 atoms): 5 s on 4 vCPUs (AMD EPYC)."]}